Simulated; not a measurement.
{"series": "H (between the sites) paired with another guest in Ir", "what_changes": "the other guest", "about": "These values are gathered from the members' own records, and the series may have further members that aren't given here. A pair of members is compared in the methods that have both. The methods disagree on it if two put it in opposite orders, each by more than any stated margin, and it's otherwise too close to tell if one is within that margin. Signs are counted likewise. A percentage is null where the mean size is within the margin. Agreement between methods doesn't show that they're right.", "quantities": [{"quantity": "the greatest binding energy among the forms calculated, positive where the two attract, in eV", "methods_and_checks": ["Plane-wave PAW DFT in VASP 6.6.1, at 0 K and with no zero-point energy, in one periodic supercell of the ideal crystal. The learned potential PET-MAD proposed starts, and r²SCAN relaxed them. PBEsol and RPBE are single points on those structures, scaled to each one's own volume, and might themselves prefer others. All three share r²SCAN's corrections for a denser k-mesh and for elastic images. Against five measured pairs of substitutional metals in Cu and Ag, r²SCAN's mean error is 0.03 eV (29%), and it missed our mark on their differences, so close members may be out of order. It binds six measured pairs with interstitial guests in Nb and Ta 8 to 80% too weakly, which met our mark for two interstitials, and missed it for an interstitial with a substitutional guest. Compounds haven't been checked. In three tests in Al and Cu, a larger cell moved r²SCAN's values by 0.001 to 0.08 eV (2 to 60%)."], "members": [{"member": "Al (in place of Ir)", "note": "r²SCAN's are 3.31 Å apart.", "r²SCAN": 0.064, "PBEsol": 0.061, "RPBE": 0.058}, {"member": "C (between the sites)", "note": "r²SCAN's are 4.70 Å apart.", "r²SCAN": -0.019, "PBEsol": -0.018, "RPBE": -0.018}, {"member": "Mn (in place of Ir)", "note": "r²SCAN's are 1.98 Å apart.", "r²SCAN": 0.165, "PBEsol": 0.162, "RPBE": 0.146}, {"member": "N (between the sites)", "note": "r²SCAN's are 2.20 Å apart.", "r²SCAN": 0.074, "PBEsol": 0.021, "RPBE": 0.067}, {"member": "O (off-centre in a vacancy of Ir)", "note": "r²SCAN's are 2.38 Å apart. Its own record lists doubts.", "r²SCAN": 0.988, "PBEsol": 0.918, "RPBE": 0.873}, {"member": "Ti (in place of Ir)", "note": "r²SCAN's are 2.04 Å apart.", "r²SCAN": 0.164, "PBEsol": 0.163, "RPBE": 0.147}], "agreement": {"margin": 0.02, "all methods": {"on_each_member's_sign": {"agree": 5, "disagree": 0, "too_close_to_tell": 1}, "on_each_pair's_order": {"agree": 13, "disagree": 0, "too_close_to_tell": 2}}, "PBEsol against r²SCAN": {"on_each_member's_sign": {"agree": 5, "disagree": 0, "too_close_to_tell": 1}, "on_each_pair's_order": {"agree": 13, "disagree": 0, "too_close_to_tell": 2}, "mean_difference": -0.0215, "mean_absolute_difference_as_percent_of_the_mean_size": 8.9, "mean_absolute_difference_in_changes_between_members_as_percent_of_their_mean_size": 9.4}, "RPBE against r²SCAN": {"on_each_member's_sign": {"agree": 5, "disagree": 0, "too_close_to_tell": 1}, "on_each_pair's_order": {"agree": 13, "disagree": 0, "too_close_to_tell": 2}, "mean_difference": -0.0272, "mean_absolute_difference_as_percent_of_the_mean_size": 11.2, "mean_absolute_difference_in_changes_between_members_as_percent_of_their_mean_size": 11.6}}}, {"quantity": "the binding energy of the closest form calculated (r²SCAN's lowest of any within 0.15 Å of the least distance), positive where the two attract, in eV", "methods_and_checks": ["Plane-wave PAW DFT in VASP 6.6.1, at 0 K and with no zero-point energy, in one periodic supercell of the ideal crystal. The learned potential PET-MAD proposed starts, and r²SCAN relaxed them. PBEsol and RPBE are single points on those structures, scaled to each one's own volume, and might themselves prefer others. All three share r²SCAN's corrections for a denser k-mesh and for elastic images. Against five measured pairs of substitutional metals in Cu and Ag, r²SCAN's mean error is 0.03 eV (29%), and it missed our mark on their differences, so close members may be out of order. It binds six measured pairs with interstitial guests in Nb and Ta 8 to 80% too weakly, which met our mark for two interstitials, and missed it for an interstitial with a substitutional guest. Compounds haven't been checked. In three tests in Al and Cu, a larger cell moved r²SCAN's values by 0.001 to 0.08 eV (2 to 60%)."], "members": [{"member": "Al (in place of Ir)", "note": "r²SCAN's are 1.83 Å apart.", "r²SCAN": -0.033, "PBEsol": -0.166, "RPBE": -0.084}, {"member": "C (between the sites)", "note": "r²SCAN's are 2.88 Å apart.", "r²SCAN": -0.025, "PBEsol": -0.026, "RPBE": -0.023}, {"member": "Mn (in place of Ir)", "note": "r²SCAN's are 1.76 Å apart.", "r²SCAN": 0.116, "PBEsol": -0.015, "RPBE": 0.054}, {"member": "N (between the sites)", "note": "r²SCAN's are 2.20 Å apart.", "r²SCAN": 0.074, "PBEsol": 0.021, "RPBE": 0.067}, {"member": "O (off-centre in a vacancy of Ir)", "note": "r²SCAN's are 2.06 Å apart. Its own record lists doubts.", "r²SCAN": 0.972, "PBEsol": 0.88, "RPBE": 0.848}, {"member": "Ti (in place of Ir)", "note": "r²SCAN's are 1.85 Å apart.", "r²SCAN": 0.059, "PBEsol": -0.071, "RPBE": 0.01}], "agreement": {"margin": 0.02, "all methods": {"on_each_member's_sign": {"agree": 4, "disagree": 1, "too_close_to_tell": 1}, "on_each_pair's_order": {"agree": 10, "disagree": 2, "too_close_to_tell": 3}}, "PBEsol against r²SCAN": {"on_each_member's_sign": {"agree": 4, "disagree": 1, "too_close_to_tell": 1}, "on_each_pair's_order": {"agree": 10, "disagree": 2, "too_close_to_tell": 3}, "mean_difference": -0.09, "mean_absolute_difference_as_percent_of_the_mean_size": 42.2, "mean_absolute_difference_in_changes_between_members_as_percent_of_their_mean_size": 17.1}, "RPBE against r²SCAN": {"on_each_member's_sign": {"agree": 5, "disagree": 0, "too_close_to_tell": 1}, "on_each_pair's_order": {"agree": 12, "disagree": 0, "too_close_to_tell": 3}, "mean_difference": -0.0485, "mean_absolute_difference_as_percent_of_the_mean_size": 23.1, "mean_absolute_difference_in_changes_between_members_as_percent_of_their_mean_size": 14.6}}}]}